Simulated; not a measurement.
{"formula": "ScCrBr6", "space_group": "P-31c", "property": "orbital make-up of the electronic states", "method": {"name": "r²SCAN+U+rVV10 (U = 1 eV on Cr), with Löwdin's projections of the states", "program": "our DFT code", "known_error": "In our tests on eleven compounds of Cr to Ni, VASP's U, which acts on other orbitals than our DFT code's, gave the d states 1 to 9 points more of the valence edge, in one made the lowest empty state another band's, and moved the d states' centre up by up to 0.4 eV and the anion's p down by up to 0.6 in the five where those were compared, while another choice of orbitals often changes a share by 10 to 60% of itself."}, "notes": ["Our DFT code projects the states on free atoms' orbitals, made orthogonal by Löwdin's method, and our own script averages over energy, so counts and shares are approximate.", "A shell's centre is the mean energy of the middle 80% of its filled states, over all its element's atoms, and its marks are the means around their 10% and 90% points. Its count includes its share of the bonds, so a formally empty shell has one too.", "Energies are from the valence-band top, and states are counted down to −17 eV. A shell may have gaps between its marks, so its centre is a mean and needn't be a level. Weight in a distant band can pull a mark far out, and the centre too.", "The U lowers the filled states of the shell that it acts on and raises the empty ones, so these figures depend on its size.", "The shares of the highest filled and the lowest empty state are means over any states that are degenerate with them. Those within 0.3 eV can differ, since a flatter band nearby can outweigh that state.", "The rest of the states lies in shells that aren't named, such as most elements' outer s, or in no orbital, as between the atoms. Most metals' empty p shells aren't projected on, so their neighbours' counts and shares take in part of that weight.", "The d shell of Sc is wide enough to take in part of the neighbours' states, so its weight in the filled states can be too high.", "These states are calculated without spin–orbit coupling, which would split Br 4p.", "The remaining notes are on the crystal's structure and ground state.", "In our tests on five chlorides and bromides, the gap in r²SCAN with a U was up to 1.5 eV too narrow.", "r²SCAN+U+rVV10 can choose the wrong magnetic order, or give one to a crystal that really has none."], "caution": "The crystal's structure or ground state is in some doubt; see the notes after the results.", "values": {"filled_shells": {"Sc 3d": {"electrons_per_atom": 1.6, "centre_eV": null, "lower_mark_eV": null, "upper_mark_eV": -0.7}, "Cr 3d": {"electrons_per_atom": 4.5, "centre_eV": -2.05, "lower_mark_eV": -3.8, "upper_mark_eV": -0.6}, "Br 4p": {"electrons_per_atom": 5.4, "centre_eV": -1.66, "lower_mark_eV": -3.2, "upper_mark_eV": -0.3}}, "shares_within_0.3_eV_of_the_valence_band_top_percent": {"Br 4p": 91, "Cr 3d": 7, "Sc 3d": 1, "the rest": 1}, "shares_within_0.3_eV_of_the_conduction_band_bottom_percent": {"Cr 3d": 55, "Br 4p": 37, "Sc 3d": 3, "the rest": 4}, "shares_of_the_highest_filled_state_percent": {"Br 4p": 96, "Cr 3d": 3, "the rest": 1}, "shares_of_the_lowest_empty_state_percent": {"Cr 3d": 56, "Br 4p": 36, "Sc 3d": 3, "the rest": 4}}, "structure": {"cell": {"a": 6.495, "c": 12.47}, "sites": [["Sc", "2c", "1/3", "2/3", 0.25], ["Cr", "2a", 0, 0, 0.25], ["Br", "12i", 0.0096, 0.3195, 0.1314]], "relaxed_in": "r²SCAN+U+rVV10 (U = 1 eV on Cr)", "starting_structure": "a calculated one, made by putting other elements into a structure from the Materials Project or the Crystallography Open Database and relaxing it with the learned potential PET-OMat"}, "ground_state": {"method": "r²SCAN+U+rVV10", "program": "our DFT code", "energy_above_hull_meV_per_atom": 12, "magnetic_order": "antiferromagnetic", "kind_of_order_is_decided_in_this_method": false}, "notes_on_the_results": {"notes": ["Part of Sc 3d lies far down, among the s bands, which pull its lower mark down to −9.3 eV, and can pull its centre too, which comes out at −2.18 eV, so neither is given as a value.", "The remaining notes are on the crystal's structure and ground state.", "The magnetic order is undecided, since the lowest states are too close to rank with confidence.", "The gap depends on the order: in r²SCAN+U+rVV10 and on the same k-points, another state, with a net moment of 3.0 μB per formula unit, has a gap that is 0.10 eV narrower."]}, "run_times": {"this_property": ["Our DFT code, r²SCAN+U+rVV10 single point with density of states (16 atoms, 75 k-points, 500-point k-mesh for the density of states, spin-polarised): 1.8 min on 16 vCPUs (Intel Xeon)."]}}